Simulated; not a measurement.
{"formula": "FeSiO3", "space_group": "P2_1/c", "property": "magnetic ground state among collinear orders", "method": {"name": "r²SCAN+U (U = 2.5 eV on Fe)", "program": "dft", "known_error": "On oxides and halides with a U in our tests, it told rightly whether a magnet has a net moment or is an antiferromagnet in 158 of 184, missed measured ordered moments by 0.3 μB on average, and gave an order to 10 of 11 that really have none. Its competing phases and elements may have used any of our builds. Put on one zero, their energies agreed within 0.13 meV per atom in nine of ten, but about one magnetic run in fifty ended in another state."}, "notes": ["The moments are spins alone, and a site's is that within a sphere whose radius is about 0.4 of its atom's shortest bond.", "A label such as Fe1 counts that element's sites, in the structure's order.", "The measured crystal that matches it was made under high pressure, and may be only metastable at normal pressure.", "In our tests on oxides, the gap in r²SCAN with a U missed measured ones by 0.5 eV on average, and was about as often too wide as too narrow."], "caution": "Some of these results are doubtful; see the notes after them.", "structure": {"cell": {"a": 9.491, "b": 9.099, "c": 5.251, "beta": 103.27}, "sites": [["Fe", "4e", 0.257, 0.0125, 0.0303], ["Fe", "4e", 0.25, 0.6546, 0.0249], ["Si", "4e", 0.0469, 0.1612, 0.2531], ["Si", "4e", 0.4474, 0.1665, 0.69], ["O", "4e", 0.1058, 0.2318, 0.0068], ["O", "4e", 0.1282, 0.0051, 0.2904], ["O", "4e", 0.1276, 0.6587, 0.3125], ["O", "4e", 0.3682, 0.0197, 0.7529], ["O", "4e", 0.3769, 0.6659, 0.7344], ["O", "4e", 0.3956, 0.203, 0.3721]], "relaxed_in": "r²SCAN+U (U = 2.5 eV on Fe)", "starting_structure": "a measured one from the Crystallography Open Database"}, "values": {"magnetic_order": "antiferromagnetic", "kind_of_order_is_decided_in_this_method": true, "net_moment_μB_per_formula_unit": 0.0, "site_moments_μB": {"Fe1": [3.37, -3.37], "Fe2": [3.48, -3.48], "O2": [0.07, -0.07], "O3": [0.07, -0.07], "O4": [0.06, -0.06], "O5": [0.07, -0.07]}, "list_of_orders": [{"order": "the ground state's order (spins opposed in none of the Fe1–Fe2 pairs at 3.02 Å, all of the Fe1–Fe1 pairs at 4.70 Å, all at 4.82 Å and all of the Fe1–Fe2 pairs at 4.90 Å)", "energy_meV_per_magnetic_atom": -1.5}, {"order": "spins opposed in none of the Fe1–Fe2 pairs at 3.02 Å, none of the Fe1–Fe1 pairs at 4.70 Å, all at 4.82 Å and none of the Fe1–Fe2 pairs at 4.90 Å", "energy_meV_per_magnetic_atom": -0.8}, {"order": "spins opposed in none of the Fe1–Fe2 pairs at 3.02 Å, all of the Fe1–Fe1 pairs at 4.70 Å, none at 4.82 Å and all of the Fe1–Fe2 pairs at 4.90 Å", "energy_meV_per_magnetic_atom": -0.8}, {"order": "parallel spins", "energy_meV_per_magnetic_atom": 0}, {"order": "spins opposed in all of the Fe1–Fe2 pairs at 3.02 Å, none of the Fe1–Fe1 pairs at 4.70 Å, all at 4.82 Å and all of the Fe1–Fe2 pairs at 4.90 Å", "energy_meV_per_magnetic_atom": 5.4}]}, "ground_state": {"method": "r²SCAN+U", "program": "dft", "energy_above_hull_meV_per_atom": 0}, "notes_on_the_results": {"notes": ["By their coarse meshes of k-points, the list's energies can be several meV off.", "Spins are parallel out to 3.26 Å, and opposed in all of the Fe1–Fe1 pairs at 4.70 Å and in all at 4.82 Å. The spins form alternating (100) layers, 4.7 Å apart.", "This is the lowest state found from 54 collinear starts. The list's distances and energies, per Fe, are from rougher runs with fewer k-points, on the structure relaxed from parallel spins. With the full k-points, and relaxed only where that promised a gain, this state lies 1.5 meV per Fe below parallel spins. Relaxing this order promised next to no gain, so its structure is the one to which the parallel start relaxed. The list leaves out further states, from +0.3 up.", "The electrons with a U may settle in several states, and this is the lowest that a search found in this cell."]}}